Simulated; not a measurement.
{"formula": "Y8NSe3S4", "space_group": "R-3m", "property": "plasma frequency and Fermi velocity", "method": {"name": "r²SCAN", "program": "The DFT code and BoltzTraP2 26.3.1", "known_error": "In our tests on 28 metals, its plasma frequencies missed the measured ones by 13% in the median and were mostly too high, most of all in the magnets Fe and FeSn, at 1.7 and 2.6 times the measured."}, "notes": ["BoltzTraP2 interpolated the bands from 489 irreducible k-points. The sums over the Fermi surface are at 300 K, without spin–orbit coupling. The plasma frequency is Drude's, unscreened. All electrons are taken to have one mean free path λ, which isn't calculated. Correlations that make electrons heavier are left out."], "structure": {"cell": {"a": 7.895, "c": 19.089}, "sites": [["Y", "6c", 0, 0, 0.2428], ["Y", "18h", 0.1475, 0.8525, 0.0792], ["N", "3a", 0, 0, 0], ["Se", "9e", 0.5, 0, 0], ["S", "3b", 0, 0, 0.5], ["S", "9d", 0.5, 0, 0.5]], "relaxed_in": "r²SCAN", "starting_structure": "a calculated one from the Alexandria database"}, "values": {"plasma_frequency_eV": 3.06, "rms_fermi_velocity_1e5_m_per_s": 4.67, "resistivity_times_mean_free_path_1e-16_ohm_m2": 26.6, "lowest_plasma_frequency_eV": 3.01, "highest_plasma_frequency_eV": 3.17, "resistivity_times_mean_free_path_along_best_axis_1e-16_ohm_m2": 25.6, "resistivity_times_mean_free_path_along_worst_axis_1e-16_ohm_m2": 27.1}, "ground_state": {"method": "r²SCAN", "program": "dft", "energy_above_hull_meV_per_atom": 58, "magnetic_order": "none"}, "notes_on_the_results": {"notes": ["The plasma frequency is 3.01 eV in the ab plane and 3.17 along c, with a root mean square of 3.06. On their own k-mesh, these sums have 0.35 states per eV and atom at the Fermi level.", "The resistivity times λ is 27.1 × 10⁻¹⁶ Ω m² in the ab plane and 25.6 along c, with a harmonic mean of 26.6."]}, "run_times": {"this_property": ["r²SCAN single point with band energies, 7 runs (16 atoms, 5×5×5 k-mesh): from 10 s (bands at 189 k-points) to 49 s (bands at 320 k-points) on 16 vCPUs, summing to 2.9 min.", "BoltzTraP2, band interpolation and Boltzmann transport, 4 runs (16 atoms, 5 bands): from 4 s (32 irreducible k-points) to 5 s (489 irreducible k-points) on 4 vCPUs (AMD EPYC), summing to 18 s.", "Together these used 47 vCPU-minutes."]}}